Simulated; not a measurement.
{"series": "Knocking S, kicked without its ligands, off a monolayer of MoS₂, along the normal, after a modification (S replaced by 2 O)", "what_changes": "the coverage, and with it the site", "about": "These values are gathered from the members' own records, and the series may have further members that aren't given here. A pair of members is compared in the methods that have both. The methods disagree on it if two put it in opposite orders, each by more than any stated margin, and it's otherwise too close to tell if one is within that margin. Signs are counted likewise. A percentage is null where the mean size is within the margin. Agreement between methods doesn't show that they're right.", "quantities": [{"quantity": "the least kick that takes it off, in eV", "methods_and_checks": ["Molecular dynamics in r²SCAN in VASP, on few k-points, with each threshold found to within 3%. Where surfaces are compared, each has one site, chosen for its few bonds to the host, and beside a foreign atom if any is. It needn't be the easiest site. A group's atoms all get the same velocity, and the threshold for a recoil of just one of them could be quite different. A sample was searched again in other functionals. Three thresholds in r²SCAN were checked against electron-beam damage. A threshold's largest part is the energy to free an atom, which was checked by 24 elements' cohesive energies, without zero-point or spin–orbit terms. In r²SCAN those are a mean of 0.36 eV (6%) off, and the differences between elements 0.51 eV (25%), of which 94% have the right sign. The three thresholds meet the marks that were set beforehand, and those differences miss theirs, of 20%. Neither check has a surface of this sort, so it's unchecked."], "members": [{"member": "4 in the cell, or 2.9 per nm²: S from atom 40, with 3 bonds to O", "note": "SO₂ leaves.", "r²SCAN": 4.37}, {"member": "8 in the cell, or 5.7 per nm²: S from atom 24, with 4 bonds to O", "note": "SO₃ leaves. Its own record lists doubts.", "r²SCAN": 3.27}, {"member": "12 in the cell, or 8.6 per nm²: S from atom 45, with 5 bonds to Mo and O", "note": "SO₃ leaves. Its own record lists doubts.", "r²SCAN": 0.822}]}, {"quantity": "the frozen removal energy, in eV", "methods_and_checks": ["In VASP, on few k-points. The energy to take the kicked atoms far away with every atom frozen, theirs and the slab's, as single points on the r²SCAN structure. The slab and the free atoms are each neutral, and each the lowest that a few starting spins led to. The other methods start from r²SCAN's electronic states, and only rVV10 has long-range dispersion. Nothing relaxes, so it's more than a desorption energy. It can't be measured."], "members": [{"member": "4 in the cell, or 2.9 per nm²: S from atom 40, with 3 bonds to O", "r²SCAN": 9.07, "r²SCAN+rVV10": 9.23, "PBEsol": 10.03, "RPBE": 8.11, "HSE06": 9.63}, {"member": "8 in the cell, or 5.7 per nm²: S from atom 24, with 4 bonds to O", "note": "Its own record lists doubts.", "r²SCAN": 14.97, "r²SCAN+rVV10": 15.1, "PBEsol": 15.89, "RPBE": 13.79, "HSE06": 15.69}, {"member": "12 in the cell, or 8.6 per nm²: S from atom 45, with 5 bonds to Mo and O", "note": "Its own record lists doubts.", "r²SCAN": 14.09, "r²SCAN+rVV10": 14.22, "PBEsol": 15.24, "RPBE": 13.11, "HSE06": 14.58}], "agreement": {"margin": 0.1, "all methods": {"on_each_member's_sign": {"agree": 3, "disagree": 0}, "on_each_pair's_order": {"agree": 3, "disagree": 0}}, "r²SCAN+rVV10 against r²SCAN": {"on_each_member's_sign": {"agree": 3, "disagree": 0}, "on_each_pair's_order": {"agree": 3, "disagree": 0}, "mean_difference": 0.14, "mean_absolute_difference_as_percent_of_the_mean_size": 1.1, "mean_absolute_difference_in_changes_between_members_as_percent_of_their_mean_size": 0.5}, "PBEsol against r²SCAN": {"on_each_member's_sign": {"agree": 3, "disagree": 0}, "on_each_pair's_order": {"agree": 3, "disagree": 0}, "mean_difference": 1.01, "mean_absolute_difference_as_percent_of_the_mean_size": 7.9, "mean_absolute_difference_in_changes_between_members_as_percent_of_their_mean_size": 3.9}, "RPBE against r²SCAN": {"on_each_member's_sign": {"agree": 3, "disagree": 0}, "on_each_pair's_order": {"agree": 3, "disagree": 0}, "mean_difference": -1.04, "mean_absolute_difference_as_percent_of_the_mean_size": 8.2, "mean_absolute_difference_in_changes_between_members_as_percent_of_their_mean_size": 3.7}, "HSE06 against r²SCAN": {"on_each_member's_sign": {"agree": 3, "disagree": 0}, "on_each_pair's_order": {"agree": 3, "disagree": 0}, "mean_difference": 0.59, "mean_absolute_difference_as_percent_of_the_mean_size": 4.6, "mean_absolute_difference_in_changes_between_members_as_percent_of_their_mean_size": 3.9}}}]}